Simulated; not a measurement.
{"series": "surface segregation, as the crystal changes (dopant: Y; its sublattice: cation sites; face: (000-1)-2×2 with metal adatoms; cover: none)", "what_changes": "the crystal", "about": "These values are gathered from the members' own records, and the series may have further members that aren't given here. A pair of members is compared in the methods that have both. The methods disagree on it if two put it in opposite orders, each by more than any stated margin, and it's otherwise too close to tell if one is within that margin. Signs are counted likewise. A percentage is null where the mean size is within the margin. Agreement between methods doesn't show that they're right.", "quantities": [{"quantity": "the segregation energy from a deep layer to the lowest site in the outermost layer of the atoms that it replaces, with any cover left in place, in eV", "methods_and_checks": ["Plane-wave PAW DFT on slabs in the DFT code, with no zero-point terms. The structures were relaxed with r²SCAN+rVV10, and any other method is a single point on those. This sort of step missed our check against measurements. Against 6 measured segregation enthalpies on Si(001) and Ge(001), r²SCAN+rVV10 was off by 0.29 eV on average (53% of their mean size), and too low in 4. On the same structures the error was 0.30 eV (53%) in HSE06-D3(BJ), 0.26 eV (47%) in rev-vdW-DF2, 0.28 eV (51%) in RPBE. Of 9 differences over 0.3 eV between those cases, r²SCAN+rVV10 had the right sign in 8, and was off by 0.39 eV (72%) on average. The references are all one laboratory's, from growth that may not have reached equilibrium, and no compound was checked. RPBE has no dispersion term, so can put a state that dispersion binds, as it does a large adsorbed molecule, far too high. The methods' agreement is therefore also counted without it. "], "members": [{"member": "AlN", "r²SCAN+rVV10": -3.19, "HSE06-D3(BJ)": -3.01, "rev-vdW-DF2": -3.12, "RPBE": -3.33, "ωB97M-V": -3.2}, {"member": "GaN", "r²SCAN+rVV10": -2.75, "HSE06-D3(BJ)": -2.64, "rev-vdW-DF2": -2.6, "RPBE": -2.71}], "agreement": {"margin": 0.03, "all methods but RPBE": {"on_each_member's_sign": {"agree": 2, "disagree": 0}, "on_each_pair's_order": {"agree": 1, "disagree": 0}}, "all methods": {"on_each_member's_sign": {"agree": 2, "disagree": 0}, "on_each_pair's_order": {"agree": 1, "disagree": 0}}, "HSE06-D3(BJ) against r²SCAN+rVV10": {"on_each_member's_sign": {"agree": 2, "disagree": 0}, "on_each_pair's_order": {"agree": 1, "disagree": 0}, "mean_difference": 0.145, "mean_absolute_difference_as_percent_of_the_mean_size": 4.9, "mean_absolute_difference_in_changes_between_members_as_percent_of_their_mean_size": 15.9}, "rev-vdW-DF2 against r²SCAN+rVV10": {"on_each_member's_sign": {"agree": 2, "disagree": 0}, "on_each_pair's_order": {"agree": 1, "disagree": 0}, "mean_difference": 0.11, "mean_absolute_difference_as_percent_of_the_mean_size": 3.7, "mean_absolute_difference_in_changes_between_members_as_percent_of_their_mean_size": 18.2}, "RPBE against r²SCAN+rVV10": {"on_each_member's_sign": {"agree": 2, "disagree": 0}, "on_each_pair's_order": {"agree": 1, "disagree": 0}, "mean_difference": -0.05, "mean_absolute_difference_as_percent_of_the_mean_size": 3.0, "mean_absolute_difference_in_changes_between_members_as_percent_of_their_mean_size": 40.9}}}, {"quantity": "the segregation energy from a deep layer to the lowest site in the second outermost layer of the atoms that it replaces, with any cover left in place, in eV", "methods_and_checks": ["Plane-wave PAW DFT on slabs in the DFT code, with no zero-point terms. The structures were relaxed with r²SCAN+rVV10, and any other method is a single point on those. This sort of step missed our check against measurements. Against 6 measured segregation enthalpies on Si(001) and Ge(001), r²SCAN+rVV10 was off by 0.29 eV on average (53% of their mean size), and too low in 4. On the same structures the error was 0.30 eV (53%) in HSE06-D3(BJ), 0.26 eV (47%) in rev-vdW-DF2, 0.28 eV (51%) in RPBE. Of 9 differences over 0.3 eV between those cases, r²SCAN+rVV10 had the right sign in 8, and was off by 0.39 eV (72%) on average. The references are all one laboratory's, from growth that may not have reached equilibrium, and no compound was checked. RPBE has no dispersion term, so can put a state that dispersion binds, as it does a large adsorbed molecule, far too high. The methods' agreement is therefore also counted without it. "], "members": [{"member": "AlN", "r²SCAN+rVV10": -2.5, "HSE06-D3(BJ)": -2.47, "rev-vdW-DF2": -2.32, "RPBE": -2.34, "ωB97M-V": -2.62}, {"member": "GaN", "r²SCAN+rVV10": -2.31, "HSE06-D3(BJ)": -2.31, "rev-vdW-DF2": -2.11, "RPBE": -2.13, "ωB97M-V": -2.54}], "agreement": {"margin": 0.03, "all methods but RPBE": {"on_each_member's_sign": {"agree": 2, "disagree": 0}, "on_each_pair's_order": {"agree": 1, "disagree": 0}}, "all methods": {"on_each_member's_sign": {"agree": 2, "disagree": 0}, "on_each_pair's_order": {"agree": 1, "disagree": 0}}, "HSE06-D3(BJ) against r²SCAN+rVV10": {"on_each_member's_sign": {"agree": 2, "disagree": 0}, "on_each_pair's_order": {"agree": 1, "disagree": 0}, "mean_difference": 0.015, "mean_absolute_difference_as_percent_of_the_mean_size": 0.6, "mean_absolute_difference_in_changes_between_members_as_percent_of_their_mean_size": 15.8}, "rev-vdW-DF2 against r²SCAN+rVV10": {"on_each_member's_sign": {"agree": 2, "disagree": 0}, "on_each_pair's_order": {"agree": 1, "disagree": 0}, "mean_difference": 0.19, "mean_absolute_difference_as_percent_of_the_mean_size": 7.9, "mean_absolute_difference_in_changes_between_members_as_percent_of_their_mean_size": 10.5}, "ωB97M-V against r²SCAN+rVV10": {"on_each_member's_sign": {"agree": 2, "disagree": 0}, "on_each_pair's_order": {"agree": 1, "disagree": 0}, "mean_difference": -0.175, "mean_absolute_difference_as_percent_of_the_mean_size": 7.3, "mean_absolute_difference_in_changes_between_members_as_percent_of_their_mean_size": 57.9}, "RPBE against r²SCAN+rVV10": {"on_each_member's_sign": {"agree": 2, "disagree": 0}, "on_each_pair's_order": {"agree": 1, "disagree": 0}, "mean_difference": 0.17, "mean_absolute_difference_as_percent_of_the_mean_size": 7.1, "mean_absolute_difference_in_changes_between_members_as_percent_of_their_mean_size": 10.5}}}]}